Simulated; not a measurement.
{"series": "Ions by the loss of Me from GeHMeₙ, in the gas", "what_changes": "the number of Me ligands, n", "about": "These values are gathered from the members' own records, and the series may have further members that aren't given here. A pair of members is compared in the methods that have both. The methods disagree on it if two put it in opposite orders, each by more than any stated margin, and it's otherwise too close to tell if one is within that margin. Signs are counted likewise. A percentage is null where the mean size is within the margin. Agreement between methods doesn't show that they're right.", "quantities": [{"quantity": "the threshold at 0 K of dissociative attachment, with the electron on what is lost, in eV", "methods_and_checks": ["A threshold is the least energy that an electron has to bring for the parts at rest, with no barrier or resonance calculated, and a negative one means that the step gives out energy. Single points in PySCF, in a triple-zeta basis with diffuse functions (quadruple zeta for CCSD(T)), on ωB97X-D3(BJ) structures, with a shared spin–orbit shift and, unless the value is vertical, zero-point energy. A member may never have been made. Each ion has the lowest form that any start reached. Other isomers weren't searched for, and may lie lower. Thresholds of attachment aren't checked against measurements."], "members": [{"member": "e⁻ + GeHMe → GeH + CH3⁻", "ωB97M-V": 2.64, "PBE0-D3(BJ)": 2.72, "r²SCAN-D4": 2.64, "B2GP-PLYP-D3(BJ)": 2.69, "CCSD(T)": 2.63}, {"member": "e⁻ + GeHMe2 → GeHMe + CH3⁻", "ωB97M-V": 2.02, "PBE0-D3(BJ)": 2.26, "r²SCAN-D4": 2.26, "B2GP-PLYP-D3(BJ)": 2.17, "CCSD(T)": 2.06}, {"member": "e⁻ + GeHMe3 → GeHMe2 + CH3⁻", "ωB97M-V": 3.34, "PBE0-D3(BJ)": 3.38, "r²SCAN-D4": 3.27, "B2GP-PLYP-D3(BJ)": 3.41, "CCSD(T)": 3.38}], "agreement": {"margin": 0.05, "all methods": {"on_each_member's_sign": {"agree": 3, "disagree": 0}, "on_each_pair's_order": {"agree": 3, "disagree": 0}}, "PBE0-D3(BJ) against ωB97M-V": {"on_each_member's_sign": {"agree": 3, "disagree": 0}, "on_each_pair's_order": {"agree": 3, "disagree": 0}, "mean_difference": 0.12, "mean_absolute_difference_as_percent_of_the_mean_size": 4.5, "mean_absolute_difference_in_changes_between_members_as_percent_of_their_mean_size": 15.2}, "r²SCAN-D4 against ωB97M-V": {"on_each_member's_sign": {"agree": 3, "disagree": 0}, "on_each_pair's_order": {"agree": 3, "disagree": 0}, "mean_difference": 0.0567, "mean_absolute_difference_as_percent_of_the_mean_size": 3.9, "mean_absolute_difference_in_changes_between_members_as_percent_of_their_mean_size": 23.5}, "B2GP-PLYP-D3(BJ) against ωB97M-V": {"on_each_member's_sign": {"agree": 3, "disagree": 0}, "on_each_pair's_order": {"agree": 3, "disagree": 0}, "mean_difference": 0.09, "mean_absolute_difference_as_percent_of_the_mean_size": 3.4, "mean_absolute_difference_in_changes_between_members_as_percent_of_their_mean_size": 7.6}, "CCSD(T) against ωB97M-V": {"on_each_member's_sign": {"agree": 3, "disagree": 0}, "on_each_pair's_order": {"agree": 3, "disagree": 0}, "mean_difference": 0.0233, "mean_absolute_difference_as_percent_of_the_mean_size": 1.1, "mean_absolute_difference_in_changes_between_members_as_percent_of_their_mean_size": 3.8}}}, {"quantity": "the threshold at 0 K of dissociative ionisation, in eV", "methods_and_checks": ["A threshold is the least energy that an electron has to bring for the parts at rest, with no barrier or resonance calculated, and a negative one means that the step gives out energy. Single points in PySCF, in a triple-zeta basis with diffuse functions (quadruple zeta for CCSD(T)), on ωB97X-D3(BJ) structures, with a shared spin–orbit shift and, unless the value is vertical, zero-point energy. A member may never have been made. Each ion has the lowest form that any start reached. Other isomers weren't searched for, and may lie lower. The check that follows covers only the members that are marked as within it. On 16 measured thresholds of dissociative ionisation (of halomethanes, three hydrides and three carbonyls), ωB97M-V is off by a mean of 0.25 eV (2.1%), which passes the limit of 3% that was set beforehand, as do its trends."], "members": [{"member": "e⁻ + GeHMe → GeH⁺ + CH3 + 2 e⁻", "ωB97M-V": 10.37, "PBE0-D3(BJ)": 10.49, "r²SCAN-D4": 10.5, "B2GP-PLYP-D3(BJ)": 10.38, "CCSD(T)": 10.45}, {"member": "e⁻ + GeHMe2 → GeHMe⁺ (rearranged) + CH3 + 2 e⁻", "note": "GeHMe⁺ has 1 stretched or broken Ge–H bond (2.23 Å) and 1 new C–H contact at a bonding distance (1.11 Å). So this value isn't comparable with an intact ion's.", "ωB97M-V": 10.21, "PBE0-D3(BJ)": 10.36, "r²SCAN-D4": 10.41, "B2GP-PLYP-D3(BJ)": 10.3, "CCSD(T)": 10.43}, {"member": "e⁻ + GeHMe3 → GeHMe2⁺ + CH3 + 2 e⁻", "ωB97M-V": 10.08, "PBE0-D3(BJ)": 10.05, "r²SCAN-D4": 9.98, "B2GP-PLYP-D3(BJ)": 10.06, "CCSD(T)": 10.21}], "agreement": {"margin": 0.05, "all methods": {"on_each_member's_sign": {"agree": 3, "disagree": 0}, "on_each_pair's_order": {"agree": 2, "disagree": 0, "too_close_to_tell": 1}}, "PBE0-D3(BJ) against ωB97M-V": {"on_each_member's_sign": {"agree": 3, "disagree": 0}, "on_each_pair's_order": {"agree": 3, "disagree": 0}, "mean_difference": 0.08, "mean_absolute_difference_as_percent_of_the_mean_size": 1.0, "mean_absolute_difference_in_changes_between_members_as_percent_of_their_mean_size": 62.1}, "r²SCAN-D4 against ωB97M-V": {"on_each_member's_sign": {"agree": 3, "disagree": 0}, "on_each_pair's_order": {"agree": 3, "disagree": 0}, "mean_difference": 0.0767, "mean_absolute_difference_as_percent_of_the_mean_size": 1.4, "mean_absolute_difference_in_changes_between_members_as_percent_of_their_mean_size": 103.4}, "B2GP-PLYP-D3(BJ) against ωB97M-V": {"on_each_member's_sign": {"agree": 3, "disagree": 0}, "on_each_pair's_order": {"agree": 3, "disagree": 0}, "mean_difference": 0.0267, "mean_absolute_difference_as_percent_of_the_mean_size": 0.4, "mean_absolute_difference_in_changes_between_members_as_percent_of_their_mean_size": 37.9}, "CCSD(T) against ωB97M-V": {"on_each_member's_sign": {"agree": 3, "disagree": 0}, "on_each_pair's_order": {"agree": 2, "disagree": 0, "too_close_to_tell": 1}, "mean_difference": 0.143, "mean_absolute_difference_as_percent_of_the_mean_size": 1.4, "mean_absolute_difference_in_changes_between_members_as_percent_of_their_mean_size": 48.3}}}, {"quantity": "the threshold at 0 K of dissociative attachment, with the electron on what remains, in eV", "methods_and_checks": ["A threshold is the least energy that an electron has to bring for the parts at rest, with no barrier or resonance calculated, and a negative one means that the step gives out energy. Single points in PySCF, in a triple-zeta basis with diffuse functions (quadruple zeta for CCSD(T)), on ωB97X-D3(BJ) structures, with a shared spin–orbit shift and, unless the value is vertical, zero-point energy. A member may never have been made. Each ion has the lowest form that any start reached. Other isomers weren't searched for, and may lie lower. Thresholds of attachment aren't checked against measurements."], "members": [{"member": "e⁻ + GeHMe → GeH⁻ + CH3", "ωB97M-V": 1.63, "PBE0-D3(BJ)": 1.43, "r²SCAN-D4": 1.16, "B2GP-PLYP-D3(BJ)": 1.57, "CCSD(T)": 1.52}, {"member": "e⁻ + GeHMe2 → GeHMe⁻ + CH3", "ωB97M-V": 1.37, "PBE0-D3(BJ)": 1.36, "r²SCAN-D4": 1.18, "B2GP-PLYP-D3(BJ)": 1.39, "CCSD(T)": 1.35}, {"member": "e⁻ + GeHMe3 → GeHMe2⁻ + CH3", "ωB97M-V": 2.12, "PBE0-D3(BJ)": 2.14, "r²SCAN-D4": 1.94, "B2GP-PLYP-D3(BJ)": 2.16, "CCSD(T)": 2.15}], "agreement": {"margin": 0.05, "all methods": {"on_each_member's_sign": {"agree": 3, "disagree": 0}, "on_each_pair's_order": {"agree": 2, "disagree": 0, "too_close_to_tell": 1}}, "PBE0-D3(BJ) against ωB97M-V": {"on_each_member's_sign": {"agree": 3, "disagree": 0}, "on_each_pair's_order": {"agree": 3, "disagree": 0}, "mean_difference": -0.0633, "mean_absolute_difference_as_percent_of_the_mean_size": 4.5, "mean_absolute_difference_in_changes_between_members_as_percent_of_their_mean_size": 29.3}, "r²SCAN-D4 against ωB97M-V": {"on_each_member's_sign": {"agree": 3, "disagree": 0}, "on_each_pair's_order": {"agree": 2, "disagree": 0, "too_close_to_tell": 1}, "mean_difference": -0.28, "mean_absolute_difference_as_percent_of_the_mean_size": 16.4, "mean_absolute_difference_in_changes_between_members_as_percent_of_their_mean_size": 38.7}, "B2GP-PLYP-D3(BJ) against ωB97M-V": {"on_each_member's_sign": {"agree": 3, "disagree": 0}, "on_each_pair's_order": {"agree": 3, "disagree": 0}, "mean_difference": 0.0, "mean_absolute_difference_as_percent_of_the_mean_size": 2.3, "mean_absolute_difference_in_changes_between_members_as_percent_of_their_mean_size": 13.3}, "CCSD(T) against ωB97M-V": {"on_each_member's_sign": {"agree": 3, "disagree": 0}, "on_each_pair's_order": {"agree": 3, "disagree": 0}, "mean_difference": -0.0333, "mean_absolute_difference_as_percent_of_the_mean_size": 3.1, "mean_absolute_difference_in_changes_between_members_as_percent_of_their_mean_size": 18.7}}}]}